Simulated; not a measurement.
{"formula": "La5Pt2Ge5", "space_group": "C2/m", "property": "plasma frequency and Fermi velocity", "method": {"name": "r²SCAN", "program": "The DFT code and BoltzTraP2 26.3.1", "known_error": "In our tests on 28 metals, its plasma frequencies missed the measured ones by 13% in the median and were mostly too high, most of all in the magnets Fe and FeSn, at 1.7 and 2.6 times the measured."}, "notes": ["BoltzTraP2 interpolated the bands from 518 irreducible k-points. The sums over the Fermi surface are at 300 K, without spin–orbit coupling. The plasma frequency is Drude's, unscreened. All electrons are taken to have one mean free path λ, which isn't calculated. Correlations that make electrons heavier are left out."], "structure": {"cell": {"a": 15.762, "b": 4.414, "c": 11.652, "beta": 131.15}, "sites": [["La", "2a", 0, 0, 0], ["La", "4i", 0.1122, 0, 0.4199], ["La", "4i", 0.1981, 0, 0.8202], ["Pt", "4i", 0.3568, 0, 0.7419], ["Ge", "2d", 0, 0.5, 0.5], ["Ge", "4i", 0.2513, 0, 0.3094], ["Ge", "4i", 0.4419, 0, 0.163]], "relaxed_in": "r²SCAN", "starting_structure": "a calculated one from the Alexandria database"}, "values": {"plasma_frequency_eV": 1.91, "rms_fermi_velocity_1e5_m_per_s": 2.92, "resistivity_times_mean_free_path_1e-16_ohm_m2": 42.1, "lowest_plasma_frequency_eV": 1.53, "highest_plasma_frequency_eV": 2.16, "resistivity_times_mean_free_path_along_best_axis_1e-16_ohm_m2": 35.9, "resistivity_times_mean_free_path_along_worst_axis_1e-16_ohm_m2": 58.9}, "ground_state": {"method": "r²SCAN", "program": "dft", "energy_above_hull_meV_per_atom": 83, "magnetic_order": "none"}, "notes_on_the_results": {"notes": ["The plasma frequency is 2.16 eV along b, 1.99 at 16° from a and 1.53 at 16° from the normal to the ab plane, with a root mean square of 1.91. On their own k-mesh, these sums have 0.42 states per eV and atom at the Fermi level.", "The resistivity times λ is 35.9 × 10⁻¹⁶ Ω m² along b, 37.8 at 14° from a and 58.9 at 14° from the normal to the ab plane, with a harmonic mean of 42.1."]}, "run_times": {"this_property": ["r²SCAN single point with band energies, 5 runs (12 atoms, 160 k-points): from 23 s (bands at 88 k-points) to 44 s (bands at 518 k-points) on 16 vCPUs, summing to 2.7 min.", "BoltzTraP2, band interpolation and Boltzmann transport, 3 runs (12 atoms, 6 bands): from 2 s (88 irreducible k-points) to 3 s (518 irreducible k-points) on 4 vCPUs (Intel Xeon), summing to 7 s.", "Together these used 43 vCPU-minutes."]}}